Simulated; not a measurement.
{"formula": "CuScS2", "space_group": "P3m1", "property": "point defect", "of": {"defect": "Cl on S's site", "site": ["S", "1a", 0, 0, 0.6232]}, "method": {"name": "r²SCAN supercell at one k-point, searched from several starting structures in PBEsol, corrected for its size, and set against HSE06's band edges", "program": "VASP 6.6.1, with our DFT code for the band edges and the permittivity, and pydefect 0.10.1 for the correction", "known_error": "Twenty donors' levels were 0.15 eV from measured ones on average, but the seven deeper than 0.1 eV were 0.4 off and the worst 1.4; formation energies were 0.5 eV off for Schottky and Frenkel pairs, nearly all in halides, and a like calculation of neutral oxygen vacancies was 0.8 eV off."}, "notes": ["Charges from +1 to −1 were calculated, in a supercell of 48 atoms whose images lie 9.6 Å apart. There, at one mean-value k-point, away from Γ, VASP relaxed nine defect structures with PBEsol, and then, with r²SCAN, the best at each charge that the defect held. A relaxation stops, often at its first step in the second functional, once it is predicted to gain under 4 meV more in the first or 8 meV in the second, and that gain is counted. One that runs out of steps may have up to 50 meV left. The size correction (after Kumagai and Oba) uses a static permittivity of 12 to 21 by axis. Of two sites it is on the one that is lowest at a charge of +1, by 0.32 eV in PBEsol. Its other charges were started only there, and on another site its levels may differ.", "Only the nearest neighbours are listed, so longer bonds may be left out.", "The remaining notes are on the crystal's structure and ground state.", "r²SCAN puts Cu's and Ag's filled d levels too high, so such a compound's gap is typically 0.6 to 1.1 eV too narrow, and can close."], "caution": "Some of these results are doubtful; see the notes after them.", "structure": {"cell": {"a": 3.735, "c": 5.997}, "sites": [["Cu", "1a", 0, 0, 0], ["Sc", "1b", "1/3", "2/3", 0.3989], ["S", "1a", 0, 0, 0.6232], ["S", "1c", "2/3", "1/3", 0.1401]], "relaxed_in": "r²SCAN", "starting_structure": "a measured one from the Crystallography Open Database"}, "values": {"host_band_gap_eV": 1.89, "stable_charges": [1, 0], "transition_levels": [{"charges": "+1/0", "above_valence_band_eV": 1.86, "below_conduction_band_eV": 0.03, "kind": "shallow donor"}], "formation_energy_with_fermi_level_at_valence_band_top_eV": {"+1": -0.19, "0": 1.67}, "formation_energy_with_fermi_level_in_mid_gap_eV": 0.76, "growth_for_these_energies": {"favours_the_defect": "most", "chemical_potentials_from_elements_at_0_K_eV": {"Cl": -1.89, "S": -0.92}, "in_equilibrium_with": ["elemental Cu", "solid ScSCl from OQMD"]}}, "ground_state": {"method": "r²SCAN", "program": "our DFT code", "energy_above_hull_meV_per_atom": 0, "magnetic_order": "none"}, "notes_on_the_results": {"notes": ["Aligned by the mean electrostatic potential, HSE06's valence-band top lies 0.55 eV below r²SCAN's, and its conduction-band bottom 0.23 eV above r²SCAN's, whose gap is 1.11 eV with the supercell's settings. Unless it is said below, a deep level stays put while those edges move, so its depth changes by that edge's shift.", "The level (+1/0) is shallow: no deeper state of its electron was found by a search that began in PBEsol, and a hydrogen-like model with a calculated band mass of 0.79 free-electron masses binds it by roughly 0.035 eV.", "At a charge of +1, it has 1 Cu at 2.44 Å and 3 Sc at 2.68 Å, where S had 1 Cu at 2.26 Å and 3 Sc at 2.54 Å.", "At a charge of −1 the extra electrons spread widely from each of the search's usual starting structures that settled in PBEsol, whose conduction band lies too low. So four distorted starting structures were relaxed again at a k-point where that band lies 0.12 eV higher. None gave a settled structure with those electrons localised in the gap. A DX centre isn't ruled out.", "Cl₂ is taken as no richer than at 1000 K and 1 bar, and all else is at 0 K. With the Fermi level less than 0.19 eV above the valence-band top its energy is below zero, so it would form until it had pushed the Fermi level back."]}, "run_times": {"this_property": ["Our DFT code, r²SCAN single point (4 atoms, 144 k-points): 5 s on 4 vCPUs (AMD EPYC).", "Our DFT code, HSE06 single point with band energies (4 atoms, 243 k-points, bands at 2 k-points): 26 s on 16 vCPUs (AMD EPYC).", "Our DFT code, r²SCAN single point with band energies (4 atoms, 288 k-points, bands at 4 k-points): 6 s on 4 vCPUs (AMD EPYC).", "Our DFT code, r²SCAN DFPT Γ-point phonons, permittivity and Born charges with their ground state (4 atoms, 243 k-points, further k-points of its own for the field's response): 38 s on 4 vCPUs (AMD EPYC).", "pydefect, finite-size charge corrections, 8 runs: 2 to 3 s each on 4 vCPUs (AMD EPYC), summing to 21 s.", "Its runs, timed or not, include those on the perfect crystal, and any on an element, but not those behind its hull of competing phases."]}}